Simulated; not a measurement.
{"formula": "C10H14Cl4CoN4", "space_group": "C2/c", "property": "band gap", "method": {"name": "HSE06, without phonons or spin–orbit coupling", "program": "dft", "known_error": "In our tests on 44 magnetic insulators of 3d metals, HSE06 missed the measured gap, mostly an edge of absorption, by 0.7 eV on average, and was usually too wide."}, "notes": ["The least direct gap is taken within one spin.", "Excitations within a partly filled d shell can absorb light far below this gap.", "Coordinates of k are in the reciprocal axes of the conventional cell.", "The remaining notes are on the crystal's structure and ground state.", "r²SCAN+rVV10 can choose the wrong magnetic order, or give one to a crystal that really has none."], "caution": "The crystal's structure or ground state is in some doubt; see the notes after the results.", "values": {"band_gap_eV": 3.99, "gap_type": "between opposite spins", "valence_top_at": "Γ", "conduction_bottom_at": "zone-boundary point k = (0, 1, 0)", "least_direct_gap_eV": 4.11, "least_direct_gap_at": "Γ"}, "structure": {"cell": {"a": 7.995, "b": 14.2, "c": 13.261, "beta": 96.27}, "sites": [["Co", "4e", 0, 0.0417, 0.25], ["C", "8f", 0.0097, 0.2735, 0.4748], ["C", "8f", 0.0127, 0.3301, 0.3913], ["C", "8f", 0.0786, 0.4149, 0.1174], ["C", "8f", 0.085, 0.3009, 0.9465], ["C", "8f", 0.1673, 0.4404, 0.0395], ["N", "8f", 0.0991, 0.2487, 0.8647], ["N", "8f", 0.1679, 0.3844, 0.9568], ["H", "8f", 0.0372, 0.1862, 0.8572], ["H", "8f", 0.0787, 0.2077, 0.482], ["H", "8f", 0.0871, 0.3081, 0.332], ["H", "8f", 0.0808, 0.4606, 0.1827], ["H", "8f", 0.1612, 0.2736, 0.8073], ["H", "8f", 0.2338, 0.408, 0.9], ["H", "8f", 0.2402, 0.5044, 0.0379], ["Cl", "8f", 0.1031, 0.0504, 0.6323], ["Cl", "8f", 0.2227, 0.1331, 0.304]], "relaxed_in": "r²SCAN+rVV10", "starting_structure": "a measured one from the Crystallography Open Database"}, "ground_state": {"method": "r²SCAN+rVV10", "program": "dft", "energy_above_hull_meV_per_atom": 164, "band_gap_eV": 2.18, "magnetic_order": "ferromagnetic", "kind_of_order_is_decided_in_this_method": false}, "notes_on_the_results": {"notes": ["The valence top is in the minority spin, and the conduction bottom in the other.", "The remaining notes are on the crystal's structure and ground state.", "The magnetic order is undecided, since the lowest states are too close to rank with confidence."]}, "run_times": {"this_property": ["HSE06 single point with band energies (66 atoms, 12 k-points, bands at 7 k-points, spin-polarised): 52 s on 32 vCPUs (AMD EPYC)."]}}